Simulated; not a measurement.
{"formula": "VCrRh6", "space_group": "P4/mmm", "property": "electric field gradients and quadrupole couplings", "method": {"name": "r²SCAN", "program": "dft", "known_error": "In our tests on 74 crystals, none a known magnet or with a U, 83 quadrupole couplings lay typically 10% from the measured ones, but small ones can be far off, and in four salts with nearly degenerate d orbitals Fe's Mössbauer splittings were mostly 1.6 to 3 times too large."}, "notes": ["The gradients are for atoms at rest. Vzz is the tensor's principal value of largest size. A coupling is the size of eQVzz/h, for the isotope's tabulated quadrupole moment Q (Stone, IAEA, INDC(NDS)-0833, 2021). A site's number counts its element's sites in the structure's order.", "The gradients are those of the magnetic state, whose order, uneven filling of the orbitals or slight distortion can give a site a gradient or an asymmetry that the structure's symmetry forbids. Where it makes a site's atoms differ, the largest is given. An NQR line leaves out the hyperfine field of that order, which would split it.", "The remaining notes are on the crystal's structure and ground state.", "r²SCAN puts the magnetic metals Cr, Fe and Co too low in energy beside many of their compounds, so one that has been made can seem unstable, most of all where that element is among its competing phases.", "A non-collinear magnetic order, of which none was calculated, may be lower.", "r²SCAN can give a metal moments that are too large, or that the real one lacks, and can choose the wrong order."], "caution": "Some of these results are doubtful; see the notes after them.", "values": {"sites": {"V": {"Vzz_1e21_V_per_m2": -0.32, "asymmetry": 0.0, "Vzz_axis": "along c", "isotope": "51V", "quadrupole_coupling_size_MHz": 0.405, "highest_NQR_line_MHz": 0.087}, "Cr": {"Vzz_1e21_V_per_m2": 0.65, "asymmetry": 0.0, "isotope": "53Cr", "quadrupole_coupling_size_MHz": 2.36, "highest_NQR_line_MHz": 1.18}, "Rh1": {"Vzz_1e21_V_per_m2": 2.64, "asymmetry": 0.71}, "Rh2": {"Vzz_1e21_V_per_m2": -2.24, "asymmetry": 0.08}}}, "structure": {"cell": {"a": 5.352, "c": 3.777}, "sites": [["V", "1a", 0, 0, 0], ["Cr", "1c", 0.5, 0.5, 0], ["Rh", "2f", 0, 0.5, 0], ["Rh", "4k", 0.2486, 0.2486, 0.5]], "relaxed_in": "r²SCAN", "starting_structure": "a calculated one from the Alexandria database"}, "ground_state": {"method": "r²SCAN", "program": "dft", "energy_above_hull_meV_per_atom": 20, "magnetic_order": "antiferromagnetic", "kind_of_order_is_decided_in_this_method": false}, "notes_on_the_results": {"notes": ["By Löwdin's projections, V's d orbitals hold 3.77 electrons, and dxy + dx²−y² − (dxz + dyz)/2 − dz² is +0.01, with z along the axis of Vzz. These counts move charge from anions to cations, so they compare only between sites with like neighbours, and to about 0.03 electron. A positive imbalance makes Vzz more positive, but uneven p orbitals, which aren't counted, often outweigh it.", "At Cr, Rh1 and Rh2, a coarser mesh of k-points may change the gradient by up to a quarter, or by 0.04 × 10²¹ V/m² where it is small.", "The remaining notes are on the crystal's structure and ground state.", "The magnetic order is undecided, since the lowest states are too close to rank with confidence."]}, "run_times": {"this_property": ["r²SCAN single point with electric field gradients, 2 runs (16 atoms, spin-polarised): 26 s (392 k-points) and 44 s (864 k-points) on 16 vCPUs (AMD EPYC).", "r²SCAN single point (16 atoms, 392 k-points, spin-polarised): 34 s on 16 vCPUs (AMD EPYC).", "Together these used 28 vCPU-minutes."]}}